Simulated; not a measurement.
{"formula": "LaCo2As2", "space_group": "I4/mmm", "property": "relaxed structure and formation energy", "method": {"name": "r²SCAN", "program": "dft", "known_error": "On magnetic metals in our tests, it missed measured formation enthalpies by 0.08 eV per atom and volumes by 2% on average. Its competing phases and elements may have used any of our builds. Put on one zero, their energies agreed within 0.13 meV per atom in nine of ten, but about one magnetic run in fifty ended in another state."}, "notes": ["A learned potential took the relaxation's first steps, and DFT finished it. No distortion of lower symmetry was looked for, except any that an order of spins or orbitals brings, so the crystal may be unstable against one.", "The hull is built from a list of measured and predicted phases of these elements, in the same method. Most of those were relaxed by a learned potential and then loosely by DFT, which in a few left the potential's cell as it was.", "In our tests the cohesive energies of 22 transition metals missed by 0.4 eV per atom on average, and a compound carries its elements' errors in proportion.", "The states at the Fermi level are averaged over about 0.1 eV.", "r²SCAN puts the magnetic metals Cr, Fe and Co too low in energy beside many of their compounds, so one that has been made can seem unstable, most of all where that element is among its competing phases. In our tests, the formation energies of CoSb, Co₂P, Zr₂Co, HfCo₂, FeGe, FeSi and Cr₃Si lay about 0.1 to 0.2 eV per atom above measured ones, but those of Pt's alloys with Cr or Fe (CrPt₃, FePt, FePt₃ and Fe₃Pt) lay about as far below.", "r²SCAN can give a metal moments that are too large, or that the real one lacks, and can choose the wrong order."], "caution": "Some of these results are doubtful; see the notes after them.", "structure": {"cell": {"a": 4.075, "c": 10.39}, "sites": [["La", "2a", 0, 0, 0], ["Co", "4d", 0, 0.5, 0.25], ["As", "4e", 0, 0, 0.359]], "relaxed_in": "r²SCAN", "before_relaxation": {"source": "a calculated one from the Materials Project", "space_group": "I4/mmm", "cell": {"a": 4.087, "c": 10.289}, "sites": [["La", "2a", 0, 0, 0], ["Co", "4d", 0, 0.5, 0.25], ["As", "4e", 0, 0, 0.3595]]}}, "values": {"formation_energy_eV_per_atom": -0.76, "energy_above_hull_meV_per_atom": 59, "cohesive_energy_eV_per_atom": 4.58, "band_gap_eV": 0.0, "states_at_fermi_level_per_eV_per_atom": 0.5, "unenhanced_sommerfeld_coefficient_mJ_per_K2_per_mol_of_atoms": 1.18, "density_g_per_cm3": 7.83, "volume_Å3_per_atom": 17.25, "magnetic_order": "ferromagnetic", "kind_of_order_is_decided_in_this_method": true, "net_moment_μB_per_formula_unit": 2.03, "dimensions_of_bonding": 3, "is_polar": false, "nearest_neighbours_Å": {"Co–As": 2.33, "La–As": 3.23}, "neighbours": {"La": "8 As at 3.23 Å and 8 Co at 3.30 Å [distorted LaAs₈ cube; 2 more As at 3.73 Å]", "Co": "4 As at 2.33 Å, 4 Co at 2.88 Å and 4 La at 3.30 Å [CoAs₄ tetrahedron, angles 104 to 122°]", "As": "4 Co at 2.33 Å and 4 La at 3.23 Å"}, "lowest_mixture_of_other_formulas": [{"formula": "LaAs", "space_group": "Fm-3m", "share_of_atoms": 0.4, "formation_energy_eV_per_atom": -1.838, "structure_is_from": "the Materials Project"}, {"formula": "CoAs2", "space_group": "P2_1/c", "share_of_atoms": 0.3, "formation_energy_eV_per_atom": -0.277, "structure_is_from": "the Materials Project"}, {"formula": "Co", "share_of_atoms": 0.3}], "energy_above_that_mixture_meV_per_atom": 59}, "measured": ["The measured net moment is 0.88 μB per formula unit, with 1.98 Co atoms per formula unit, at 10 K, from the magnetisation in a field, on a polycrystal (Shen et al., arXiv:1411.2788, 2014).", "The measured Curie temperature is 205 K, with 1.98 Co atoms per formula unit, from the magnetic susceptibility's derivative, on a polycrystal (Shen et al., arXiv:1411.2788, 2014).", "A measured moment includes the orbital part, which a calculation without spin–orbit coupling leaves out.", "Measured: saturation moment per atom 0.2 μB (single crystal, 2 K, magnetization against field).", "Measured: volume 17.21 Å³/atom (298 K, diffraction)."], "notes_on_the_results": {"notes": ["Through its 8 As, La shares faces with 4 La, edges with 4 La and 8 Co, and corners with 16 Co. Through its 4 As, Co shares edges with 4 La and 4 Co, and corners with 8 La and 4 Co (Co–As–Co 122°).", "The formation energy is relative to double hcp La, ferromagnetic fcc Co (lower in r²SCAN than its usual form) and black As (not its usual form).", "Learned potentials relaxed some other structures of this formula and put them higher, and DFT didn't calculate them, so one may still be lower. The nearest is in space group P4/nmm, and is estimated to lie about 15 meV per atom higher.", "The relaxed crystal is itself among the listed phases, one from the Materials Project, and the Materials Project or the COD lists a sample in its space group."]}, "run_times": {"relaxation_and_ground_state": ["r²SCAN single point, 10 runs: from 7 s (5 atoms, 512 k-points, light settings) to 26 s (10 atoms, 256 k-points, spin-polarised, light settings) on 4 vCPUs (AMD EPYC), summing to 2.9 min.", "r²SCAN single point, 3 runs (spin-polarised, light settings): from 9 s (10 atoms, 288 k-points) to 14 s (20 atoms, 128 k-points) on 16 vCPUs (AMD EPYC), summing to 33 s.", "r²SCAN relaxation (5 atoms, 512 k-points, spin-polarised, 6 steps): 20 s on 4 vCPUs (AMD EPYC).", "r²SCAN relaxation, 4 runs (spin-polarised): from 12 s (5 atoms, 972 k-points, 5 steps) to 14 s (10 atoms, 240 k-points, 8 steps) on 16 vCPUs (AMD EPYC), summing to 52 s.", "r²SCAN single point (5 atoms, 512 k-points, spin-polarised, light settings): 25 s on 4 vCPUs (AMD EPYC).", "r²SCAN single point with band energies (5 atoms, 972 k-points, bands at 210 k-points, spin-polarised): 8 s on 16 vCPUs (AMD EPYC).", "Together these used 39 vCPU-minutes."]}}